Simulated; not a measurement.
{"formula": "BaV(PO4)2", "space_group": "C2/m", "property": "surface energy and band edges", "of": {"face": "(0 0 1)", "termination": "half a plane of Ba, with O at 0.88 Å beneath it as cut"}, "method": {"name": "r²SCAN+U (U = 1 eV on V) on a slab", "program": "dft"}, "notes": ["The cut leaves half of one plane on each side, and a face that ends in a whole plane can have very different values.", "The cut breaks 23.7 Ba–O (2.78 to 3.09 Å) bonds per nm², for the two new faces together.", "In the slab, the orbitals that have a U started from the crystal's own filling. The free atoms were slightly shaken. The outer ions' other fillings weren't searched, and one may lie lower.", "The slab is bare and stoichiometric. A learned potential (PET-OMat) chose its cut and starting positions, from which r²SCAN+U relaxed it.", "The remaining notes are on the crystal's structure and ground state.", "r²SCAN+U can choose the wrong magnetic order, or give one to a crystal that really has none.", "A U can give moments to a compound with one d electron that really has none, as it does the metal SrVO₃, and VO₂, whose ions really pair."], "caution": "Some of these results are doubtful; see the notes after them.", "structure": {"cell": {"a": 8.104, "b": 5.202, "c": 7.749, "beta": 95.49}, "sites": [["Ba", "2a", 0, 0, 0], ["V", "2c", 0, 0, 0.5], ["P", "4i", 0.3699, 0, 0.7046], ["O", "4i", 0.2246, 0, 0.5596], ["O", "4i", 0.3151, 0, 0.8858], ["O", "8j", 0.0254, 0.257, 0.3192]], "relaxed_in": "r²SCAN+U (U = 1 eV on V)", "starting_structure": "a calculated one, made by putting other elements into a structure from the Materials Project or the Crystallography Open Database and relaxing it with the learned potential PET-OMat", "slab": {"atoms": 96, "thickness_A": 15.4, "surface_cell": {"a": 9.63, "b": 9.63, "gamma": 65.4}}}, "values": {"surface_energy_J_per_m2": null, "ionisation_energy_eV": null, "electron_affinity_eV": null}, "ground_state": {"method": "r²SCAN+U", "program": "dft", "energy_above_hull_meV_per_atom": 0, "magnetic_order": "antiferromagnetic"}, "notes_on_the_results": {"notes": ["The slab, or the cell that it's set against, may not have kept the crystal's state of spins and orbitals. So its figures are unreliable, and none is given as a value."], "on_the_method": {"known_error": "None applies, since it gives no value."}}, "run_times": {"this_property": ["The learned potential PET-OMat, first guess at the structure, which DFT may not use (24 atoms): 13 s on 4 vCPUs (AMD EPYC).", "The learned potential PET-OMat, screening and relaxations of candidate slabs, 4 runs: from 3.3 min (at most 96 atoms, 1 face) to 17 min (at most 96 atoms, 11 faces) on 16 vCPUs (AMD EPYC), summing to 35 min.", "r²SCAN+U relaxation in a fixed cell, 7 runs (spin-polarised): from 48 s (24 atoms, 54 k-points, 7 steps) to 4.3 min (96 atoms, 4 k-points, cell with vacuum, 9 steps) on 16 vCPUs (AMD EPYC), summing to 20 min.", "r²SCAN+U single point, 8 runs (spin-polarised): from 17 s (24 atoms, 54 k-points) to 3.3 min (120 atoms, 9 k-points, cell with vacuum) on 16 vCPUs, summing to 11 min.", "r²SCAN+U single point with band energies, 2 runs (spin-polarised): 11 s (24 atoms, 32 k-points, bands at 1 k-point) and 5.9 min (120 atoms, 9 k-points, bands at 14 k-points, cell with vacuum) on 16 vCPUs (AMD EPYC).", "HSE06 single point with band energies (24 atoms, 32 k-points, bands at 1 k-point, spin-polarised): 69 s on 16 vCPUs (AMD EPYC).", "HSE06 single point (72 atoms, 4 k-points, spin-polarised, cell with vacuum): 91 min on 32 vCPUs (AMD EPYC).", "Together these used 68 vCPU-hours.", "These runs were for 3 cuts of its faces together."]}}